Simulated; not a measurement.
{"formula": "Cu2InAlSe2S2", "space_group": "P1", "property": "infrared spectrum", "method": {"name": "r²SCAN, from the harmonic vibrations at Γ and the Born charges", "program": "dft", "known_error": "In our tests of r²SCAN on 200 measured infrared and Raman lines of 41 crystals, half of the frequencies were within 1.6% and nine in ten within 7%, soft ones worst, but no intensity was compared with a measurement."}, "notes": ["By symmetry, the optical modes are 21A, seen in both Raman and infrared spectra.", "Only a few kinds of bond are examined in naming a mode's motion, so it may also stretch others.", "The lines are at their harmonic, transverse frequencies. Stability away from Γ wasn't calculated. Intensities are areas, averaged over directions and for a mole of the formula as it's written. A relative one has the largest as 100. Only the main shares of the kinetic energy are given.", "The remaining notes are on the crystal's structure and ground state.", "r²SCAN puts Cu's and Ag's filled d levels too high, so such a compound's gap is typically 0.6 to 1.1 eV too narrow, and can close."], "values": {"infrared_active_lines": 21, "strongest_line_cm-1": 419, "its_intensity_km_per_mol": 477, "total_intensity_km_per_mol": 1952, "highest_polar_longitudinal_frequency_cm-1": 443, "lines": [{"frequency_cm-1": 67, "symmetry": "A", "relative_intensity": 0, "raman_active": true, "kinetic_energy": "Cu 58%, Se 21%, In 15%"}, {"frequency_cm-1": 68, "symmetry": "A", "relative_intensity": 0, "raman_active": true, "kinetic_energy": "Cu 59%, Se 18%, In 15%"}, {"frequency_cm-1": 83, "symmetry": "A", "relative_intensity": 2, "raman_active": true, "kinetic_energy": "Cu 43%, In 39%"}, {"frequency_cm-1": 95, "symmetry": "A", "relative_intensity": 0, "raman_active": true, "kinetic_energy": "Cu 55%, Se 21%, In 15%"}, {"frequency_cm-1": 98, "symmetry": "A", "relative_intensity": 1, "raman_active": true, "kinetic_energy": "Cu 35%, In 31%, Se 20%"}, {"frequency_cm-1": 104, "symmetry": "A", "relative_intensity": 2, "raman_active": true, "kinetic_energy": "Cu 62%"}, {"frequency_cm-1": 145, "symmetry": "A", "relative_intensity": 6, "raman_active": true, "kinetic_energy": "Cu 51%, Se 37%"}, {"frequency_cm-1": 148, "symmetry": "A", "relative_intensity": 7, "raman_active": true, "kinetic_energy": "Cu 54%, Se 33%"}, {"frequency_cm-1": 169, "symmetry": "A", "relative_intensity": 18, "raman_active": true, "kinetic_energy": "Se 54%, Cu 37%"}, {"frequency_cm-1": 177, "symmetry": "A", "relative_intensity": 2, "raman_active": true, "kinetic_energy": "Se 78%, Cu 21%"}, {"frequency_cm-1": 203, "symmetry": "A", "relative_intensity": 5, "raman_active": true, "kinetic_energy": "Se 39%, S 18%, In 17%"}, {"frequency_cm-1": 207, "symmetry": "A", "relative_intensity": 6, "raman_active": true, "kinetic_energy": "Se 52%, S 17%"}, {"frequency_cm-1": 218, "symmetry": "A", "relative_intensity": 25, "raman_active": true, "kinetic_energy": "Se 61%, In 28%"}, {"frequency_cm-1": 256, "symmetry": "A", "relative_intensity": 0, "raman_active": true, "kinetic_energy": "S 55%, Se 29%"}, {"frequency_cm-1": 267, "symmetry": "A", "relative_intensity": 14, "raman_active": true, "kinetic_energy": "S 78%, Cu 15%", "motion": "stretches Cu–S"}, {"frequency_cm-1": 277, "symmetry": "A", "relative_intensity": 15, "raman_active": true, "kinetic_energy": "S 87%", "motion": "stretches Cu–S"}, {"frequency_cm-1": 304, "symmetry": "A", "relative_intensity": 16, "raman_active": true, "kinetic_energy": "S 85%"}, {"frequency_cm-1": 315, "symmetry": "A", "relative_intensity": 39, "raman_active": true, "kinetic_energy": "S 83%"}, {"frequency_cm-1": 344, "symmetry": "A", "relative_intensity": 74, "raman_active": true, "kinetic_energy": "Al 82%, Se 16%"}, {"frequency_cm-1": 395, "symmetry": "A", "relative_intensity": 77, "raman_active": true, "kinetic_energy": "Al 57%, S 41%", "motion": "stretches Al–S"}, {"frequency_cm-1": 419, "symmetry": "A", "relative_intensity": 100, "raman_active": true, "kinetic_energy": "Al 58%, S 42%", "motion": "stretches Al–S"}]}, "structure": {"cell": {"a": 5.549, "b": 5.551, "c": 6.771, "alpha": 114.16, "beta": 113.85, "gamma": 89.99}, "sites": [["Cu", "1a", 0, 0, 0], ["Cu", "1a", 0.2832, 0.7797, 0.4997], ["In", "1a", 0.7431, 0.2795, 0.4994], ["Al", "1a", 0.5016, 0.5426, 0.9993], ["Se", "1a", 0.1521, 0.1461, 0.7635], ["Se", "1a", 0.8877, 0.4157, 0.2354], ["S", "1a", 0.3633, 0.8808, 0.2343], ["S", "1a", 0.6178, 0.6704, 0.7644]], "relaxed_in": "r²SCAN", "starting_structure": "a calculated one from the Open Quantum Materials Database"}, "ground_state": {"method": "r²SCAN", "program": "dft", "energy_above_hull_meV_per_atom": 42, "magnetic_order": "none"}, "notes_on_the_results": {"notes": ["The Born charges, as means over directions and each element's atoms, are 0.82 for Cu, 2.91 for In, 2.55 for Al, −1.66 for Se and −1.89 for S. A line's dipole needn't follow from the mean Born charges, since their principal values run from −2.40 to −1.12 for Se and from −2.78 to −1.19 for S."]}, "run_times": {"this_property": ["r²SCAN DFPT Γ-point phonons, permittivity and Born charges with their ground state (8 atoms, 150 k-points, 800-point k-mesh for the density and further k-points of its own for the field's response): 4.8 min on 16 vCPUs (AMD EPYC)."]}}